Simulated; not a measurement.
{"formula": "Ti4GaAlC2", "space_group": "P-6m2", "property": "Bader charges", "method": {"name": "r²SCAN, with Bader's analysis of the density", "program": "our DFT code", "known_error": "In our tests on over 100 crystals, our DFT code's and VASP's mean charges of an element differed by 0.01 e in the median, and by about 0.3 e at most, in perchlorates, where our DFT code's match a calculation with all the electrons."}, "notes": ["Sites are numbered by element in the order of the structure's list, and are given only where an element's atoms differ by 0.05 e or more.", "A Bader charge is not an oxidation state: in a salt it's usually smaller, and in an alloy it also counts how the atoms share the space.", "Our own script averages the atoms' charges, and gives any maximum of the density on a bond between two like atoms of a non-metal or metalloid to those atoms.", "Electrons between the atoms, as in an electride, count as an atom's unless the density has a maximum there."], "values": {"mean_charges_e": {"Ti": 1.48, "Ga": -0.95, "Al": -0.83, "C": -2.07}, "charges_of_unlike_sites_e": {"Ti1": 1.44, "Ti2": 1.52}, "mean_basin_volumes_Å3": {"Ti": 9.9, "Ga": 22.0, "Al": 22.5, "C": 13.0}}, "structure": {"cell": {"a": 3.061, "c": 13.542}, "sites": [["Ti", "2g", 0, 0, 0.3316], ["Ti", "2h", "1/3", "2/3", 0.1628], ["Ga", "1a", 0, 0, 0], ["Al", "1d", "1/3", "2/3", 0.5], ["C", "2i", "2/3", "1/3", 0.2468]], "relaxed_in": "r²SCAN", "starting_structure": "a calculated one, made by putting other elements into a structure from the Materials Project or the Crystallography Open Database and relaxing it with the learned potential PET-OMat"}, "ground_state": {"method": "r²SCAN", "program": "our DFT code", "energy_above_hull_meV_per_atom": 0, "magnetic_order": "none"}, "run_times": {"this_property": ["Our DFT code, r²SCAN single point with Bader charges (8 atoms, 1,024 k-points): 22 s on 4 vCPUs (AMD EPYC)."]}}